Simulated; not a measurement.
{"formula": "UN", "space_group": "Fm-3m", "property": "relaxed structure and ground state", "method": {"name": "optB86b-vdW", "program": "VASP 6.6.1", "in_general": "The crystal is relaxed with density functional theory in VASP, a plane-wave PAW code, using optB86b-vdW, a nonlocal van der Waals functional, with spin. DFT starts from a learned potential's guess (PET-MAD or PET-OMat) where that lies near the starting structure, and from the starting structure too where the guess goes far. A few collinear magnetic orders are tried wherever a moment survives, and the relaxation keeps the starting symmetry unless such an order lowers it. All this is at 0 K, for perfectly ordered crystals, without zero-point energy, spin–orbit coupling or a Hubbard U. VASP gives the energies, forces and stresses, and our own optimiser moves the atoms and the cell, with the stress corrected for the finite cutoff.", "caveats": ["The moments on uranium are the spins alone, without the orbital moment, which opposes the spin and is usually as large or larger. The real moments on uranium, and their order, may be quite different, and in many such metals they vanish.", "Spin–orbit coupling, which is left out, splits the 5f bands of uranium, and DFT can miss strong correlation in them, so the real states at the Fermi level may be quite different.", "A partly filled f shell can have several states, which VASP didn't search, so this one may not be the lowest. We haven't tested this functional against measurements on such crystals."]}, "notes": ["The moments on uranium are the spins alone, without the orbital moment, which opposes the spin and is usually as large or larger. The real moments on uranium, and their order, may be quite different, and in many such metals they vanish.", "Uranium has no stable isotope, so this crystal is radioactive.", "A partly filled f shell can have several states, which VASP didn't search, so this one may not be the lowest. We haven't tested this functional against measurements on such crystals."], "caution": "Some of these results are doubtful; see the notes after them.", "values": {"volume_Å3_per_atom": 14.23, "density_g_per_cm3": 14.71, "formation_energy_eV_per_atom": -1.477, "band_gap_eV": 0.0, "magnetic_order": "ferromagnetic", "net_spin_moment_μB_per_formula_unit": 1.26, "largest_atomic_spin_moment_μB": 1.05}, "structure": {"cell": {"a": 4.846}, "sites": [["U", "4a", 0, 0, 0], ["N", "4b", 0.5, 0.5, 0.5]], "relaxed_in": "optB86b-vdW", "starting_structure": "a measured one from the Crystallography Open Database", "before_relaxation": {"space_group": "Fm-3m", "cell": {"a": 4.89}, "sites": [["U", "4a", 0, 0, 0], ["N", "4b", 0.5, 0.5, 0.5]]}}, "measured": ["Measured at an unlisted temperature: a = 4.890 Å (Monatshefte für Chemie 110, 1109, 1979; COD 1537957). The relaxed volume is 2.7% smaller."], "notes_on_the_results": {"notes": ["Relaxed UN: space group Fm-3m, 2 atoms in the primitive cell, 14.23 Å³ per atom, 14.71 g/cm³", "Neighbours: U has 6 N at 2.42 Å and 12 U at 3.43 Å [UN₆ octahedron]. N has 6 U at 2.42 Å.", "Formation energy: −1.477 eV per atom, from α-U (space group Cmcm) and N₂ molecules.", "Magnetism: ferromagnetic, with a net moment of 1.26 μB per formula unit (μ₀M = 0.517 T). The pairs that N bridges at over 140° are U–N–U at 4.85 Å (180°). The moments within atomic spheres, whose radii are about 0.4 of each atom's shortest bond and so grow with it, are U 1.05, N −0.06 μB.", "This is the lowest state found from 15 collinear starts. On the structure relaxed from parallel spins, rougher runs with fewer k-points give the states these energies in meV per U, by the share of U–U pairs that are opposed: parallel, 0; 1/3 at 3.43 Å and 1/3 at 4.84 Å, +16.7; 1/4 at 3.43 Å and half at 4.84 Å, +18.4; 2/3 at 3.43 Å and none at 4.84 Å, +38; half at 3.43 Å and all at 4.84 Å, +40. With each relaxed and with the full k-points, the best other state of short period lies 39 meV per U higher. An order that turns over less often, as with two layers up and two down, or unevenly, as with one spin in four, lies closer to parallel spins, at +17.4 meV per U with the full k-points, but isn't counted as the best other state. At least one more order whose period is longer than the shortest in its direction lies closer too, and isn't counted either. The list leaves out further states, from +64 up.", "The fillings of the 5f orbitals in these states weren't compared, so some of the difference between them may not be a coupling of the spins. A test from parallel spins can end in the filling that they have here, and so can't rule that out.", "Band gap (optB86b-vdW): none, so it is a metal. The density of states at the Fermi level, averaged over about 0.1 eV, is 1.95 per eV per atom. Its spin polarisation is 66%, in favour of the majority spin. Spin–orbit coupling, which is left out, splits the 5f bands of uranium, and DFT can miss strong correlation in them, so the real states at the Fermi level may be quite different."]}, "run_times": {"this_calculation": ["VASP, optB86b-vdW single point, 21 runs: from 14 s (2 atoms, 7×7×7 k-mesh, spin-polarised, light settings) to 5.5 min (8 atoms, 1,024 k-points, spin-polarised) on 16 vCPUs, summing to 24 min.", "The learned potential PET-OMat, finite-difference Hessian to precondition DFT's relaxation, 7 runs: from 7 s (2 atoms) to 13 s (8 atoms) on 4 vCPUs (AMD EPYC), summing to 74 s.", "VASP, optB86b-vdW relaxation, 7 runs (spin-polarised, 3 steps): from 74 s (2 atoms, 12×12×12 k-mesh) to 9.4 min (8 atoms, 1,024 k-points) on 16 vCPUs, summing to 24 min.", "VASP, optB86b-vdW single point with band energies (2 atoms, 16×16×16 k-mesh, bands at 132 k-points, spin-polarised): 47 s on 16 vCPUs (Intel Xeon).", "Together these used 13 vCPU-hours."]}}